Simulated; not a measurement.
{"formula": "ZnIn2SeS3", "space_group": "P2/m", "property": "refractive index and optical absorption", "method": {"name": "r²SCAN+rVV10 by independent particles, moved to HSE06's gap, without excitons, local fields, phonons or spin–orbit coupling", "program": "dft", "known_error": "In our tests on 54 crystals with direct gaps over 1.2 eV, it missed the refractive index measured below the gap by 3% on average, while Abbe numbers were about a quarter too high, and absorption near the edge was often only half the measured."}, "notes": ["Local fields would lower the index and the absorption most for light polarised perpendicular to its layers. In our tests on four layered semiconductors, that index less the one within the layers was 0.2 to 0.6 too high, so a large birefringence may be half the real one, and a small one many times too small or of the wrong sign.", "The onsets share the error of HSE06's gap. In our tests on 150 semiconductors to which it gave 1 to 4 eV, HSE06 missed the measured gap by 0.3 eV on average, and was up to about 1 eV too narrow in ionic ones.", "The remaining notes are on the crystal's structure and ground state.", "The gap in r²SCAN+rVV10 is typically 20 to 30% too narrow, by our tests."], "values": {"refractive_index_at_long_wavelengths": 2.48, "electronic_permittivity": 6.13, "refractive_index_at_589_nm": 2.68, "refractive_index_at_589_nm_by_polarisation": {"nearly perpendicular to the ab plane": 2.65, "along b": 2.67, "at 3° from a": 2.7}, "birefringence_at_long_wavelengths": 0.059, "birefringence_at_589_nm": 0.05, "abbe_number": null, "onset_of_direct_absorption_at_1_per_μm_eV": 2.33, "onset_above_band_gap_eV": 0.19, "onset_of_direct_absorption_at_10_per_μm_eV": 3.32, "direct_absorption_at_589_nm_per_μm": 0, "efficiency_of_an_ideal_solar_cell_0.5_μm_thick_by_direct_absorption_percent": 15.2}, "structure": {"cell": {"a": 6.767, "b": 3.913, "c": 12.746, "beta": 99.95}, "sites": [["Zn", "2m", 0.235, 0, 0.7049], ["In", "1a", 0, 0, 0], ["In", "1e", 0.5, 0.5, 0], ["In", "2n", 0.2733, 0.5, 0.3124], ["Se", "2n", 0.3521, 0.5, 0.6216], ["S", "2m", 0.1041, 0, 0.3719], ["S", "2m", 0.2969, 0, 0.8918], ["S", "2n", 0.2013, 0.5, 0.1094]], "relaxed_in": "r²SCAN+rVV10", "starting_structure": "a calculated one, made by putting other elements into a structure from the Materials Project or the Crystallography Open Database and relaxing it with the learned potential PET-OMat"}, "ground_state": {"method": "r²SCAN+rVV10", "program": "dft", "energy_above_hull_meV_per_atom": 13, "magnetic_order": "none"}, "notes_on_the_results": {"notes": ["Every transition is moved up by 0.50 eV, which makes the least direct gap 2.17 eV, as in HSE06. The band gap in HSE06 is 2.14 eV, and without phonons nothing is absorbed between the two.", "The transition across r²SCAN+rVV10's least direct gap, at Γ, is allowed: its Kane energy 2|p|²/m is 1.89 eV, as a mean over polarisations.", "Some polarisation reaches 1 per μm at 2.21 eV, and at 2.46 eV all of them do, a spread of 0.25 eV. The first polarisation lies along b and the last at 35° from a, 90° apart.", "Up to 9 eV, the mean ε₂, smoothed by 0.1 eV, has a peak of 12 at 5.4 eV.", "The mean index rises by 0.1724 from 656 to 486 nm, for an Abbe number of 9.7, which doesn't count, since the crystal absorbs at or near those wavelengths.", "Sunlight (AM1.5G) offers 11.7 mA/cm² above the band gap of 2.14 eV, of which a film 500 nm thick on a mirror, with no reflection at its front, absorbs 9.0. With only the radiative loss of a perfect absorber with that gap, a film's efficiency would be 15.2%."]}, "run_times": {"this_property": ["HSE06 single point with band energies (14 atoms, 30 k-points, bands at 4 k-points): 17 s on 16 vCPUs (AMD EPYC).", "r²SCAN+rVV10 single point with independent-particle optics (14 atoms, 60 k-points, 30-point k-mesh for the optics, 134 bands, k·p interpolation between the k-points): 79 s on 4 vCPUs (AMD EPYC).", "r²SCAN+rVV10 single point with independent-particle optics (14 atoms, 60 k-points, 1 k-point for the optics, 25 empty bands): 26 s on 4 vCPUs (AMD EPYC).", "Together these used 12 vCPU-minutes."]}}